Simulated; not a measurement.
{"formula": "Cd2TeSe", "space_group": "I-42d", "property": "doping limits", "method": {"name": "r²SCAN+rVV10 supercells of the charged native defects, at one k-point, corrected for their size, and set against HSE06's band edges", "program": "VASP 6.6.1, with our DFT code for the band edges and the permittivity, and pydefect 0.10.1 for the correction", "known_error": "Where two crystals' limits differed by 0.75 eV or more, the one with the lower value had reached the higher measured carrier density in 26 of 26 p-type pairs, mostly against three oxides, and 36 of 47 n-type ones, and in wide gaps the limits can be too hopeful by 0.7 eV or more."}, "notes": ["The limits are from vacancies of Cd, Te and Se; interstitial Cd, Te and Se; the antisites Se on Cd, Te on Cd, Cd on Se and Cd on Te. Net charges are in brackets, with any spin. With its electrons paired, each is taken at its usual charges, or, if it has none, at growing charges of both signs, up to one that is too great for it, and beyond 4 only as far as its ions' full charges lead. Unpaired electrons are tried where one of those states has a level for them. A listed state needn't be the defect's stable one anywhere in the gap, and at a high charge may include carriers that the host traps beside it. The supercell has 48 atoms, and its images lie 11.8 Å apart. There, at one mean-value k-point, away from Γ, VASP relaxed 48 defect structures with PBEsol, and then, with r²SCAN+rVV10, each defect's best at each charge that it held. A relaxation stops, often at its first step in the second functional, once it is predicted to gain under 4 meV more in the first or 8 meV in the second, and that gain is counted. One that runs out of steps may have up to 50 meV left. The size correction (after Kumagai and Oba) uses a static permittivity of 10.3.", "A limit is the Fermi level at which the first of these native defects costs nothing, and says nothing of whether a dopant dissolves or is shallow.", "The remaining notes are on the crystal's structure and ground state.", "Without spin–orbit coupling, a narrow gap in r²SCAN+rVV10 of a compound of Sb, Te, Hg or Tl can be too wide as well as too narrow.", "With spin–orbit coupling a gap in r²SCAN+rVV10 is usually too narrow, so it needn't be nearer the real one than the gap without."], "caution": "Some of these results are doubtful; see the notes after them.", "values": {"host_band_gap_eV": 1.47, "p_type_limit_above_valence_band_eV": -0.16, "n_type_limit_below_conduction_band_eV": -0.62, "growth_for_these_limits": "the best for each doping"}, "structure": {"cell": {"a": 6.308, "c": 12.609}, "sites": [["Cd", "8d", 0.2721, 0.25, 0.125], ["Te", "4a", 0, 0, 0], ["Se", "4b", 0, 0, 0.5]], "relaxed_in": "r²SCAN+rVV10", "starting_structure": "a calculated one from the Alexandria database"}, "ground_state": {"method": "r²SCAN+rVV10", "program": "our DFT code", "energy_above_hull_meV_per_atom": 7, "magnetic_order": "none"}, "notes_on_the_results": {"notes": ["Aligned by the mean electrostatic potential, HSE06's valence-band top lies 0.23 eV below r²SCAN+rVV10's, and its conduction-band bottom 0.21 eV above r²SCAN+rVV10's, whose gap is 1.02 eV with the supercell's settings. These values leave out spin–orbit coupling, which narrows the ground state's gap by 0.19 eV. The chemical potentials are bounded by the crystal's competing phases, calculated in our DFT code with r²SCAN+rVV10 at 0 K. Any lower form of its own formula is ignored. These energies put the crystal 7 meV per atom above its competing phases of other formulas, which is within the functional's error, so it is taken as level with them, which narrows the chemical potentials' range or fixes them.", "p-type limit: −0.16 eV, counted from the valence-band top into the gap, and so inside the band. Only with the Fermi level there would interstitial Cd (2+) cost nothing. By HSE06's edges that is too near the edge to tell whether p-type doping is hindered. This is with chemical potentials, counted from the elements at 0 K, of −1.03 eV for Cd, 0.00 eV for Te and −0.42 eV for Se, in equilibrium with elemental Te, solid CdSe from the Materials Project and solid CdTe from the Materials Project.", "In that growth, with the Fermi level at the valence-band top, the formation energies, in the order in which the donors would pin it, are 0.32 eV for interstitial Cd (2+), 0.81 eV for Te on Cd (2+), 0.99 eV for the Te vacancy (2+), 1.02 eV for the Se vacancy (2+), 2.54 eV for Cd on Se (4+), 2.44 eV for Cd on Se (3+, spin 1/2), 1.66 eV for Se on Cd (2+), 0.98 eV for Te on Cd (+, spin 1/2), 2.11 eV for Cd on Se (2+), 2.22 eV for Cd on Te (2+), 1.71 eV for Se on Cd (+, spin 1/2), 3.04 eV for Cd on Se (+, spin 1/2) and 3.18 eV for Cd on Te (+, spin 1/2). Where a defect costs more at a greater charge, by these energies it never takes that charge with the Fermi level in the gap. Interstitial Cd (2+) has 2 Se at 2.71 Å, 2 Te at 2.83 Å and 4 Cd at 3.19 to 3.30 Å.", "n-type limit: −0.62 eV, counted from the conduction-band bottom into the gap, and so inside the band. Only with the Fermi level there would the Cd vacancy (2−) cost nothing. This is with chemical potentials, counted from the elements at 0 K, of 0.00 eV for Cd, −1.03 eV for Te and −1.45 eV for Se, in equilibrium with elemental Cd, solid CdSe from the Materials Project and solid CdTe from the Materials Project.", "In that growth, with the Fermi level at the conduction-band bottom, the formation energies, in the order in which the acceptors would pin it, are 1.24 eV for the Cd vacancy (2−), 2.03 eV for the Te vacancy (2−), 2.04 eV for the Se vacancy (2−), 5.54 eV for Cd on Te (4−), 2.91 eV for Cd on Te (2−), 4.39 eV for Cd on Te (3−, spin 1/2), 5.98 eV for Cd on Se (4−), 4.56 eV for Cd on Se (3−, spin 1/2), 3.41 eV for Cd on Se (2−), 1.76 eV for the Se vacancy (−, spin 1/2), 3.88 eV for interstitial Se (2−), 1.95 eV for the Te vacancy (−, spin 1/2), 2.18 eV for Cd on Se (−, spin 1/2), 2.25 eV for the Cd vacancy (−, spin 1/2), 2.30 eV for Cd on Te (−, spin 1/2) and 3.69 eV for interstitial Se (−, spin 1/2). Where a defect costs more at a greater charge, by these energies it never takes that charge with the Fermi level in the gap. For interstitial Te (2−) there is only a rough estimate from PBEsol, by which it would pin the Fermi level later. Around the Cd vacancy (2−), its 2 nearest Se (at first 2.65 Å away) move about 0.2 Å inwards, and its 2 nearest Te (at first 2.81 Å away) move about 0.35 Å inwards.", "Se on Cd (4+), Se on Cd (3+), Te on Cd (4+), Te on Cd (3+), Cd on Te (4+) and Cd on Te (3+) are left out, since each doesn't hold that charge here, and takes electrons from the valence band or from distant atoms. Interstitial Te (−) is left out, since it doesn't hold that charge here, and gives electrons to the conduction band or to distant atoms. Whether a defect holds a charge was tested only in PBEsol or r²SCAN, so a state that is left out might be held with the Fermi level between r²SCAN's band edge and HSE06's. Both limits lie beyond r²SCAN's own band edges, so such a state could pin the Fermi level sooner. A hole or an electron in a wide orbital that is made of a band's own states is taken to move with that band's edge from r²SCAN to HSE06. The formation energies above include that change, which is 0.23 eV for the Cd vacancy (−, spin 1/2), 0.42 eV for Cd on Se (2−), 0.42 eV for Cd on Se (4−), 0.21 eV for Cd on Se (3−, spin 1/2) and 0.21 eV for Cd on Te (3−, spin 1/2)."]}, "run_times": {"this_property": ["Our DFT code, r²SCAN single point, 2 runs (8 atoms): 8 s (36 k-points) and 12 s (147 k-points) on 4 vCPUs (AMD EPYC).", "Our DFT code, r²SCAN single point with band energies, 3 runs (8 atoms): from 8 s (75 k-points, bands at 4 k-points) to 13 s (36 k-points, bands at 39 k-points) on 4 vCPUs (AMD EPYC), summing to 30 s.", "Our DFT code, HSE06 single point (8 atoms, 75 k-points): 37 s on 16 vCPUs (AMD EPYC).", "Our DFT code, r²SCAN DFPT Γ-point phonons, permittivity and Born charges with their ground state (8 atoms, 5×5×5 k-mesh, 7×7×7 k-mesh for the density and further k-points of its own for the field's response): 2.1 min on 16 vCPUs (AMD EPYC).", "pydefect, finite-size charge corrections, 78 runs: 1 to 3 s each on 4 vCPUs, summing to 2.8 min.", "Its runs, timed or not, include those on the perfect crystal, and any on an element, but not those behind its hull of competing phases."]}}